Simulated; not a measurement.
{"formula": "Mg4PtAu", "space_group": "P4/mmm", "property": "relaxed structure and formation energy", "method": {"name": "r²SCAN", "program": "dft", "known_error": "On alloys and other crystals with few anions or none in our tests, it missed measured formation enthalpies by 0.05 eV per atom and volumes by 1.5% on average. Its competing phases and elements may have used any of our builds. Put on one zero, their energies agreed within 0.13 meV per atom in nine of ten, but about one magnetic run in fifty ended in another state."}, "notes": ["A learned potential took the relaxation's first steps, and DFT finished it. No distortion of lower symmetry was looked for, except any that an order of spins or orbitals brings, so the crystal may be unstable against one.", "The values with spin–orbit coupling rest on a further run, with no atom moved. All the others leave it out.", "The hull is built from a list of measured and predicted phases of these elements, in the same method. Most of those were relaxed by a learned potential and then loosely by DFT, which in a few left the potential's cell as it was.", "In our tests the cohesive energies of 22 transition metals missed by 0.4 eV per atom on average, and a compound carries its elements' errors in proportion.", "The states at the Fermi level are averaged over about 0.1 eV.", "The formation energy is relative to hcp Mg, fcc Pt and fcc Au.", "Our list of phases has no other structure of this formula, so none was compared."], "structure": {"cell": {"a": 4.445, "c": 6.363}, "sites": [["Mg", "4i", 0, 0.5, 0.2403], ["Pt", "1a", 0, 0, 0], ["Au", "1d", 0.5, 0.5, 0.5]], "relaxed_in": "r²SCAN", "before_relaxation": {"source": "a calculated one from the Alexandria database", "space_group": "P4/mmm", "cell": {"a": 4.502, "c": 6.367}, "sites": [["Mg", "4i", 0, 0.5, 0.2397], ["Pt", "1a", 0, 0, 0], ["Au", "1d", 0.5, 0.5, 0.5]]}}, "values": {"formation_energy_eV_per_atom": -0.553, "energy_above_hull_meV_per_atom": 73, "cohesive_energy_eV_per_atom": 3.21, "band_gap_eV": 0.0, "states_at_fermi_level_per_eV_per_atom": 0.35, "unenhanced_sommerfeld_coefficient_mJ_per_K2_per_mol_of_atoms": 0.82, "density_g_per_cm3": 6.46, "volume_Å3_per_atom": 20.95, "magnetic_order": "none", "formation_energy_with_spin_orbit_eV_per_atom": -0.549, "band_gap_with_spin_orbit_eV": 0.0, "states_at_fermi_level_with_spin_orbit_per_eV_per_atom": 0.33, "dimensions_of_bonding": 3, "is_polar": false, "nearest_neighbours_Å": {"Mg–Pt": 2.7, "Mg–Au": 2.77}, "neighbours": {"Mg": "2 Pt at 2.70 Å, 2 Au at 2.77 Å and 6 Mg (1 at 3.06, 4 at 3.14 and 1 at 3.30 Å)", "Pt": "8 Mg at 2.70 Å [cube]", "Au": "8 Mg at 2.77 Å [cube]"}, "lowest_mixture_of_other_formulas": [{"formula": "Mg2Pt", "space_group": "I4/mcm", "share_of_atoms": 0.5, "formation_energy_eV_per_atom": -0.739, "structure_is_from": "the Materials Project"}, {"formula": "Mg2Au", "space_group": "Pnma", "share_of_atoms": 0.5, "formation_energy_eV_per_atom": -0.512}], "energy_above_that_mixture_meV_per_atom": 73}, "notes_on_the_results": {"notes": ["No lower state came from starting with parallel spins."]}, "run_times": {"relaxation_and_ground_state": ["The learned potential PET-MAD, first guess at the structure, which DFT may not use (6 atoms): 12 s on 4 vCPUs (AMD EPYC).", "r²SCAN single point, 5 runs (6 atoms): from 6 s (256 k-points, light settings) to 10 s (720 k-points) on 4 vCPUs (AMD EPYC), summing to 39 s.", "r²SCAN relaxation (6 atoms, 294 k-points, 4 steps): 8 s on 4 vCPUs (AMD EPYC).", "r²SCAN single point with band energies (6 atoms, 384 k-points, bands at 186 k-points): 7 s on 4 vCPUs (AMD EPYC).", "r²SCAN single point with density of states (6 atoms, 245 k-points, 1,960-point k-mesh for the density of states): 8 s on 4 vCPUs (AMD EPYC).", "r²SCAN+SOC single point with density of states (6 atoms, 245 k-points, 1,960-point k-mesh for the density of states): 12 s on 16 vCPUs (AMD EPYC).", "Together these used 8.1 vCPU-minutes."]}}